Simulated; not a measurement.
{"material": "amorphous Hf₀.₈Ti₀.₂O₁.₄₅N₀.₃₆ on 3C-SiC", "family": "amorphous insulators on silicon, germanium and other cubic channels", "design": {"channel": "3C-SiC", "host": "Hf", "guest": "Ti", "share": 0.2, "nitrogen": 0.2}, "what": "one cell of amorphous Hf₀.₈Ti₀.₂O₁.₄₅N₀.₃₆", "formula": "Hf28Ti7N12O52", "method": "Quenched from the melt with the learned potential PET-MAD, which also gave the vibrations, and relaxed with its cell in r²SCAN (our DFT code). The gap with vibrations is from one snapshot, so its difference from the gap at rest is noisy. A gap is at Γ. It passes over one filled level for every 20 anions, and up to as many empty ones that are spread over fewer than ten atoms. The optical permittivity is from r²SCAN in VASP.", "check_against_measurements": {"summary": "This method failed its check, against internal photoemission from one group on 12 channels and photoemission from seven groups on silicon. Between channels, a change in the insulator's conduction edge over the channel's valence edge was 0.68 eV off (root mean square), where 0.5 was allowed and predicting no change gives 0.70. A change of insulator was 0.69 eV off for electrons, against 0.64, and 0.87 for holes, against 0.92. Without silica, both were about twice as far off as predicting no change. Against internal photoemission, the conduction edges of insulators other than silica lay 0.5 eV too low on silicon, on average, and 0.5 eV too high on germanium. Barriers for holes were 0.7 eV too high on average, and Al₂O₃'s and HfO₂'s on silicon 0.9 to 2.3 eV too high. Nine of the alloy channels weren't compared, SiGe among them. The channel's gap, which the barrier for electrons subtracts, is unchecked, as are the density, the permittivity and the bonds.", "properties": {}}, "caveats": ["By our own rule, a cell is partly crystallised if its cations' strongest Bragg peak is over half a perfect crystal's. Glassy ones have 0.15 to 0.4 of it, and some lie between.", "The hybrid's gaps of these glasses can miss those of real films by about 2 eV either way. Silica's is 9.9 eV against a measured 8.9 (Afanas'ev and Stesmans, 2000)."], "quench_ps": 13.8, "partly_crystallised": false, "density_g_cm3": 8.353, "optical_permittivity_zz": 4.96, "gap_ev": {"r2scan": 3.214, "hse06": 4.185, "dielectric_dependent_pbe0": 4.524, "dielectric_dependent_pbe0_with_vibrations": 4.462}, "cations": {"Hf": {"anions_around": 6.321, "median_bond_angstrom": 2.127}, "Ti": {"anions_around": 5.286, "median_bond_angstrom": 1.944}}, "largest_force_left_ev_angstrom": 0.065, "structure_from_learned_potential": {"lattice_angstrom": [[10.798, 0.0, 0.0], [0.0, 10.798, 0.0], [0.0, 0.0, 10.798]], "sites_fractional": [["Hf", 0.7588, 0.8411, 0.2546], ["Hf", 0.3268, 0.7906, 0.5999], ["Hf", 0.441, 0.2829, 0.0753], ["Ti", 0.1899, 0.071, 0.5554], ["Hf", 0.9326, 0.6413, 0.0308], ["O", 0.0474, 0.2735, 0.2001], ["O", 0.2511, 0.579, 0.2295], ["Hf", 0.4188, 0.0017, 0.3113], ["O", 0.7893, 0.8489, 0.8383], ["O", 0.2482, 0.0761, 0.2253], ["O", 0.3713, 0.3527, 0.3385], ["N", 0.8931, 0.3562, 0.9223], ["O", 0.7473, 0.5095, 0.7279], ["Hf", 0.4043, 0.6921, 0.1764], ["O", 0.9051, 0.6653, 0.2203], ["O", 0.3259, 0.8583, 0.215], ["O", 0.4731, 0.4646, 0.4999], ["O", 0.4797, 0.686, 0.611], ["Ti", 0.6456, 0.7989, 0.9568], ["N", 0.8789, 0.2914, 0.6404], ["Ti", 0.7728, 0.2403, 0.9706], ["O", 0.0349, 0.9419, 0.8191], ["Hf", 0.0574, 0.5561, 0.2821], ["O", 0.9097, 0.462, 0.3607], ["Hf", 0.23, 0.259, 0.7726], ["N", 0.0561, 0.5097, 0.0864], ["Hf", 0.7587, 0.522, 0.2589], ["Hf", 0.7874, 0.7075, 0.7042], ["O", 0.9213, 0.6239, 0.8407], ["O", 0.0615, 0.6918, 0.4155], ["O", 0.5805, 0.8892, 0.298], ["O", 0.0804, 0.1717, 0.3998], ["O", 0.2574, 0.9559, 0.976], ["O", 0.7814, 0.0734, 0.6202], ["N", 0.2641, 0.0708, 0.706], ["Hf", 0.9465, 0.1204, 0.2531], ["Hf", 0.5734, 0.5241, 0.6418], ["O", 0.4975, 0.4652, 0.8037], ["O", 0.8424, 0.2241, 0.4028], ["N", 0.8176, 0.0933, 0.8688], ["Hf", 0.3859, 0.0196, 0.8458], ["O", 0.7538, 0.5441, 0.0695], ["O", 0.6988, 0.6326, 0.5495], ["O", 0.5571, 0.7138, 0.0705], ["Hf", 0.1768, 0.8115, 0.8763], ["Hf", 0.9973, 0.3267, 0.4817], ["Hf", 0.1567, 0.9311, 0.1439], ["O", 0.5376, 0.1091, 0.7455], ["Hf", 0.2192, 0.2516, 0.2904], ["O", 0.0245, 0.9377, 0.292], ["N", 0.605, 0.3139, 0.9563], ["Hf", 0.0486, 0.3136, 0.0172], ["O", 0.1916, 0.8986, 0.5087], ["O", 0.5599, 0.9337, 0.9047], ["O", 0.8142, 0.8467, 0.4283], ["O", 0.2782, 0.6857, 0.9902], ["O", 0.7807, 0.0275, 0.259], ["Hf", 0.6838, 0.9917, 0.7555], ["Hf", 0.9924, 0.8679, 0.468], ["O", 0.1442, 0.4181, 0.3888], ["N", 0.0484, 0.8011, 0.0276], ["N", 0.4474, 0.6587, 0.3527], ["O", 0.254, 0.3178, 0.1082], ["O", 0.1158, 0.239, 0.6203], ["O", 0.6798, 0.675, 0.3126], ["Hf", 0.5894, 0.5159, 0.9669], ["Ti", 0.0911, 0.6344, 0.5836], ["Hf", 0.9596, 0.1246, 0.7282], ["O", 0.3482, 0.8482, 0.7764], ["O", 0.6358, 0.6699, 0.8478], ["N", 0.3798, 0.2147, 0.9013], ["O", 0.0117, 0.0214, 0.5798], ["O", 0.6133, 0.3198, 0.6265], ["N", 0.4394, 0.4866, 0.0736], ["O", 0.0763, 0.1924, 0.8657], ["O", 0.3766, 0.3012, 0.6632], ["O", 0.0173, 0.0532, 0.0835], ["O", 0.1768, 0.409, 0.8874], ["Hf", 0.9091, 0.4449, 0.7626], ["Hf", 0.4574, 0.277, 0.4946], ["Hf", 0.5878, 0.7688, 0.4658], ["Ti", 0.3458, 0.5341, 0.3949], ["N", 0.8168, 0.2187, 0.1293], ["O", 0.2581, 0.6199, 0.5219], ["O", 0.9491, 0.7417, 0.6144], ["O", 0.4388, 0.8962, 0.4852], ["N", 0.4997, 0.1433, 0.1955], ["O", 0.7886, 0.8293, 0.0633], ["Hf", 0.6723, 0.1942, 0.2602], ["Hf", 0.9192, 0.9446, 0.959], ["O", 0.1692, 0.7133, 0.7136], ["Hf", 0.2481, 0.5095, 0.0328], ["O", 0.6675, 0.8488, 0.6371], ["Ti", 0.5125, 0.2805, 0.7992], ["Ti", 0.7449, 0.219, 0.5518], ["O", 0.6, 0.1668, 0.4405], ["O", 0.6495, 0.3781, 0.2799], ["O", 0.0352, 0.4812, 0.6172], ["O", 0.329, 0.1356, 0.4425]]}, "structure_after_r2scan": {"lattice_angstrom": [[10.896, 0.142, -0.114], [0.142, 10.771, -0.152], [-0.114, -0.152, 10.732]], "sites_fractional": [["Hf", 0.7606, 0.8381, 0.256], ["Hf", 0.3272, 0.7907, 0.5986], ["Hf", 0.4421, 0.2876, 0.0831], ["Ti", 0.1913, 0.0762, 0.5553], ["Hf", 0.9288, 0.6445, 0.0329], ["O", 0.0469, 0.2719, 0.1979], ["O", 0.2486, 0.5794, 0.2321], ["Hf", 0.4192, 0.9998, 0.3112], ["O", 0.7853, 0.8476, 0.8368], ["O", 0.249, 0.0755, 0.2248], ["O", 0.3735, 0.3503, 0.3369], ["N", 0.8913, 0.3518, 0.9217], ["O", 0.7568, 0.5075, 0.7196], ["Hf", 0.4059, 0.6853, 0.1729], ["O", 0.9033, 0.6672, 0.2232], ["O", 0.3279, 0.8554, 0.2143], ["O", 0.4705, 0.4628, 0.5083], ["O", 0.4823, 0.6892, 0.6119], ["Ti", 0.6448, 0.7955, 0.9514], ["N", 0.8879, 0.2871, 0.6411], ["Ti", 0.7704, 0.2431, 0.9721], ["O", 0.0295, 0.94, 0.8214], ["Hf", 0.0565, 0.5535, 0.2838], ["O", 0.9103, 0.4613, 0.3586], ["Hf", 0.2302, 0.2637, 0.7704], ["N", 0.0526, 0.5098, 0.088], ["Hf", 0.759, 0.5179, 0.2558], ["Hf", 0.7929, 0.7064, 0.6981], ["O", 0.9213, 0.6249, 0.8415], ["O", 0.0627, 0.6919, 0.4167], ["O", 0.5824, 0.8904, 0.3015], ["O", 0.0805, 0.172, 0.3959], ["O", 0.2542, 0.9584, 0.9776], ["O", 0.7791, 0.0745, 0.6239], ["N", 0.2654, 0.0733, 0.7075], ["Hf", 0.9462, 0.1209, 0.2509], ["Hf", 0.5774, 0.5268, 0.6474], ["O", 0.4996, 0.4675, 0.8045], ["O", 0.8413, 0.2254, 0.4025], ["N", 0.8158, 0.0908, 0.8708], ["Hf", 0.3829, 0.0202, 0.8536], ["O", 0.7525, 0.5424, 0.0673], ["O", 0.6972, 0.6295, 0.5459], ["O", 0.5533, 0.7142, 0.0636], ["Hf", 0.1758, 0.8131, 0.8768], ["Hf", 0.9973, 0.3266, 0.4818], ["Hf", 0.1579, 0.9289, 0.1471], ["O", 0.5331, 0.1084, 0.749], ["Hf", 0.2187, 0.2522, 0.2904], ["O", 0.0285, 0.9386, 0.2928], ["N", 0.6013, 0.3161, 0.9618], ["Hf", 0.0487, 0.3126, 0.0165], ["O", 0.1922, 0.9004, 0.5097], ["O", 0.5588, 0.9322, 0.9016], ["O", 0.8227, 0.8528, 0.4262], ["O", 0.2735, 0.685, 0.9923], ["O", 0.7827, 0.0252, 0.249], ["Hf", 0.6808, 0.992, 0.754], ["Hf", 0.9978, 0.8709, 0.4688], ["O", 0.1441, 0.4166, 0.3897], ["N", 0.0474, 0.8005, 0.0277], ["N", 0.4495, 0.6522, 0.3514], ["O", 0.2529, 0.3204, 0.1098], ["O", 0.1285, 0.2477, 0.612], ["O", 0.6806, 0.6745, 0.3097], ["Hf", 0.5842, 0.5187, 0.969], ["Ti", 0.0929, 0.6333, 0.5837], ["Hf", 0.9558, 0.1196, 0.7374], ["O", 0.3443, 0.8497, 0.7781], ["O", 0.6367, 0.6656, 0.8403], ["N", 0.3788, 0.22, 0.9057], ["O", 0.0132, 0.028, 0.5814], ["O", 0.6161, 0.3178, 0.6309], ["N", 0.4346, 0.4931, 0.0756], ["O", 0.0818, 0.1924, 0.8628], ["O", 0.3783, 0.3027, 0.6683], ["O", 0.0173, 0.0519, 0.0828], ["O", 0.1661, 0.413, 0.8847], ["Hf", 0.9157, 0.4431, 0.7654], ["Hf", 0.4581, 0.2763, 0.4989], ["Hf", 0.5844, 0.7661, 0.4629], ["Ti", 0.3482, 0.5331, 0.3941], ["N", 0.8138, 0.2195, 0.1303], ["O", 0.2597, 0.6219, 0.52], ["O", 0.9517, 0.7446, 0.614], ["O", 0.4346, 0.8946, 0.4831], ["N", 0.4993, 0.1401, 0.1935], ["O", 0.7893, 0.8214, 0.0612], ["Hf", 0.6705, 0.1899, 0.2603], ["Hf", 0.9156, 0.9403, 0.9627], ["O", 0.1722, 0.7119, 0.7136], ["Hf", 0.2412, 0.5106, 0.0344], ["O", 0.6707, 0.8495, 0.6306], ["Ti", 0.5085, 0.2791, 0.804], ["Ti", 0.7486, 0.2205, 0.5542], ["O", 0.6024, 0.1698, 0.439], ["O", 0.6473, 0.3778, 0.268], ["O", 0.0321, 0.4839, 0.6165], ["O", 0.3312, 0.1374, 0.4437]]}, "run_times": ["r²SCAN and HSE06 on the channel's crystal in our DFT code (8 atoms): 9 s on 16 vCPUs (AMD EPYC).", "melt, quench and vibrations of the glass with PET-MAD, 6 runs (99 atoms): 696 to 803 s each on 4 vCPUs (Intel Xeon).", "r²SCAN relaxation of the glass in our DFT code, 6 runs (99 atoms): 232 to 465 s each on 16 vCPUs (AMD EPYC, Intel Xeon).", "levels of the glass in our DFT code, once with HSE06 and twice with dielectric-dependent PBE0, 6 runs (99 atoms): 440 to 989 s each on 16 vCPUs (AMD EPYC, Intel Xeon).", "melt and quench of the insulator on the channel with PET-MAD, 10 runs (233 atoms): 725 to 1,507 s each on 16 vCPUs (AMD EPYC, Intel Xeon).", "r²SCAN relaxation of the stack in our DFT code, 10 runs (233 atoms): 104 to 353 s each on 16 vCPUs (AMD EPYC, Intel Xeon)."]}